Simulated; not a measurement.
{"formula": "Sc3MnB7", "space_group": "Cmcm", "property": "magnetocrystalline anisotropy and orbital moments", "method": {"name": "r²SCAN with spin–orbit coupling, in the projected form, by second variation, summed by tetrahedra", "program": "dft", "known_error": "On 20 ferromagnetic metals in our tests, given their measured structures and orders, it had the measured easy direction for 16 and the anisotropy constant within a factor of two for 10, but another order can reverse its sign. r²SCAN has no unique form for spins that can tilt. On 60 random magnets with small cells, in the DFT code but with smearing, older PAW data and coarser k-meshes, the spin–orbit part in its multicollinear form, which we trust less, differed from the projected form's by a median of 21%, and had the other sign for 6. In the projected form, second variation came within 10% of self-consistent runs for 56 of the 58 of those that had both."}, "notes": ["The anisotropy is for 0 K, and includes the dipolar energy. We haven't tested the orbital moments against measurements.", "The remaining notes are on the crystal's structure and ground state.", "r²SCAN can give a metal moments that are too large, or that the real one lacks, and can choose the wrong order."], "caution": "The crystal's structure or ground state is in some doubt; see the notes after the results.", "structure": {"cell": {"a": 3.241, "b": 14.868, "c": 8.95}, "sites": [["Sc", "4c", 0, 0.2447, 0.25], ["Sc", "8f", 0, 0.1062, 0.5572], ["Mn", "4c", 0, 0.0514, 0.25], ["B", "4c", 0, 0.4482, 0.25], ["B", "8f", 0, 0.272, 0.533], ["B", "8f", 0, 0.368, 0.6508], ["B", "8f", 0, 0.4824, 0.5946]], "relaxed_in": "r²SCAN", "starting_structure": "a calculated one from the Alexandria database"}, "values": {"anisotropy_constant_MJ_per_m3": 0.005, "anisotropy_energy_meV_per_magnetic_atom": 0.0034, "easy_axis": "b", "hard_axis": "c", "direction_is_clear_of_the_k_point_error": false, "orbital_moments_μB": {"spins along b": {"Mn": -0.004}, "spins along a": {"Mn": 0.011}}}, "ground_state": {"method": "r²SCAN", "program": "dft", "energy_above_hull_meV_per_atom": 8, "magnetic_order": "antiferromagnetic", "kind_of_order_is_decided_in_this_method": false}, "notes_on_the_results": {"notes": ["In the calculated order, spins are parallel out to 3.24 Å, and opposed in all of the Mn–Mn pairs at 4.73 Å and in all at 5.73 Å. The real crystal's pattern can be another.", "Spin–orbit coupling is added to the collinear state by second variation. In r²SCAN the spin moments within atomic spheres are Mn ±1.36 μB.", "The easiest direction comes out as b. Spins along a cost 0.0034 meV per magnetic atom more, and along c, the hardest, 0.0337. The barrier between the first two is K = 0.0050 MJ/m³, to within about 0.0262 from the k-points and how they are summed. K is too near its error, so which direction is easier isn't settled.", "In meV per magnetic atom, the energy along a less that along b is made of +0.0155 from spin–orbit coupling in second variation with smearing, −0.0011 from removing the smearing and −0.0110 from the dipolar fields between the atoms (without a sample's shape). Half the change in each element's spin–orbit energy is Sc +0.0034, Mn +0.0115, B −0.0002. That splits what two elements cause together equally between them, and would add up to the first part if second order were exact.", "Orbital moments are means over a site's atoms, projected on orthogonalised (Löwdin) atomic orbitals, in second variation, and positive where parallel to the atom's spin.", "The dipolar part is summed over the spin density of the run without spin–orbit coupling. It leaves out each atom's field on itself, taking an atom to be all the points that lie nearest to it. With touching spheres as the atoms, it would be −0.0103 meV per magnetic atom, in place of −0.0110.", "In its projected form, r²SCAN sees the spin density only along the direction that is being tested, so a tilt of the spins away from that direction has no exchange field.", "The finest k-mesh has 2,160 points. The directions' energies are summed on it by tetrahedra, which have no smearing but converge more slowly with the k-mesh. The density, the spin and orbital moments and the elements' shares have a Gaussian smearing of 0.1 eV. The PAW data and the cutoff, of 528 eV, are the defaults of the DFT code.", "The remaining notes are on the crystal's structure and ground state.", "The magnetic order is undecided, since the lowest states are too close to rank with confidence."]}, "run_times": {"this_property": ["r²SCAN single point (22 atoms, 270 k-points, spin-polarised): 74 s on 8 vCPUs (Intel Xeon).", "NumPy and SciPy, dipolar sum over the spin density: 8 s on 8 vCPUs (Intel Xeon).", "r²SCAN single point with force-theorem magnetic anisotropy, continued from the converged state (22 atoms, 270 k-points, 2,160-point k-mesh for the non-self-consistent bands, spin-polarised): 9.6 min on 8 vCPUs (Intel Xeon).", "Together these used 88 vCPU-minutes."]}}